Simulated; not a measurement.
{"formula": "CoPd2Sn4", "space_group": "R-3m", "property": "Bader charges", "method": {"name": "r²SCAN, with Bader's analysis of the density", "program": "our DFT code", "known_error": "In our tests on over 100 crystals, our DFT code's and VASP's mean charges of an element differed by 0.01 e in the median, and by about 0.3 e at most, in perchlorates, where our DFT code's match a calculation with all the electrons."}, "notes": ["A Bader charge is not an oxidation state: in a salt it's usually smaller, and in an alloy it also counts how the atoms share the space.", "Our own script averages the atoms' charges, and gives any maximum of the density on a bond between two like atoms of a non-metal or metalloid to those atoms.", "Electrons between the atoms, as in an electride, count as an atom's unless the density has a maximum there.", "The values leave out spin–orbit coupling.", "The remaining notes are on the crystal's structure and ground state.", "r²SCAN puts the magnetic metals Cr, Fe and Co too low in energy beside many of their compounds, so one that has been made can seem unstable, most of all where that element is among its competing phases."], "caution": "The crystal's structure or ground state is in some doubt; see the notes after the results.", "values": {"mean_charges_e": {"Co": -0.2, "Pd": -0.76, "Sn": 0.43}, "mean_basin_volumes_Å3": {"Co": 14.2, "Pd": 20.4, "Sn": 21.8}}, "structure": {"cell": {"a": 4.201, "c": 27.893}, "sites": [["Co", "3a", 0, 0, 0], ["Pd", "6c", 0, 0, 0.0934], ["Sn", "6c", 0, 0, 0.1998], ["Sn", "6c", 0, 0, 0.3737]], "relaxed_in": "r²SCAN", "starting_structure": "a calculated one from the Alexandria database"}, "ground_state": {"method": "r²SCAN", "program": "our DFT code", "energy_above_hull_meV_per_atom": 85, "magnetic_order": "antiferromagnetic"}, "notes_on_the_results": {"notes": ["The remaining notes are on the crystal's structure and ground state.", "Only some starts reach its moments, and DFT often gives such a metal moments that the real one lacks, so this one's may not be real."]}, "run_times": {"this_property": ["Our DFT code, r²SCAN single point with Bader charges (14 atoms, 392 k-points, spin-polarised): 56 s on 16 vCPUs (AMD EPYC)."]}}